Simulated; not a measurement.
{"formula": "BaSb2F12", "space_group": "P-1", "property": "relaxed structure and formation energy", "method": {"name": "r²SCAN+rVV10", "program": "dft", "known_error": "On layered crystals in our tests, it missed measured formation enthalpies by 0.08 eV per atom and volumes by 1.9% on average; but in 131 F-rich crystals, r²SCAN+rVV10, mostly without a U, made every volume smaller than the measured one, by 6% on average. Its competing phases and elements may have used any of our builds. Put on one zero, their energies agreed within 0.13 meV per atom in nine of ten, but about one magnetic run in fifty ended in another state."}, "notes": ["The values with spin–orbit coupling rest on a further run, with no atom moved. All the others leave it out.", "The hull is built from a list of measured and predicted phases of these elements, in the same method. Most of those were relaxed by a learned potential and then loosely by DFT, which in a few left the potential's cell as it was.", "A label such as F1 counts that element's sites, in the structure's order.", "The formation energy is relative to bcc Ba, rhombohedral Sb and F₂ molecules.", "The gap of a halide in r²SCAN+rVV10 is typically 25 to 35% too narrow, by our tests."], "values": {"formation_energy_eV_per_atom": -2.937, "energy_above_hull_meV_per_atom": 0, "cohesive_energy_eV_per_atom": 4.17, "band_gap_eV": 5.88, "gap_is_direct": true, "least_direct_gap_eV": 5.88, "density_g_per_cm3": 4.86, "volume_Å3_per_atom": 13.86, "magnetic_order": "none", "formation_energy_with_spin_orbit_eV_per_atom": -2.931, "band_gap_with_spin_orbit_eV": 5.88, "least_direct_gap_with_spin_orbit_eV": 5.88, "dimensions_of_bonding": 2, "is_polar": false, "nearest_neighbours_Å": {"Sb–F": 1.85, "Ba–F": 2.76}, "neighbours": {"Ba": "12 F at 2.76 to 2.95 Å [BaF₁₂ cuboctahedron]", "Sb": "6 F at 1.85 to 1.95 Å [SbF₆ octahedron, angles 83 to 97°]", "F1 and F6": "1 Sb at 1.95 Å and 2 Ba at 2.79 to 2.95 Å", "F2 and F5": "1 Sb at 1.90 Å and 1 Ba at 2.76 to 2.77 Å", "F3 and F4": "1 Sb at 1.85 to 1.86 Å"}, "shortest_distances_of_other_pairs_Å": {"Ba–Sb": 3.7}, "lowest_mixture_of_other_formulas": [{"formula": "BaSbF7", "space_group": "P-1", "share_of_atoms": 0.6, "formation_energy_eV_per_atom": -3.183, "structure_is_by_analogy": true}, {"formula": "SbF5", "space_group": "I4/m", "share_of_atoms": 0.4, "formation_energy_eV_per_atom": -2.438, "structure_is_by_analogy": true}], "energy_above_that_mixture_meV_per_atom": -52}, "structure": {"cell": {"a": 4.916, "b": 4.923, "c": 8.864, "alpha": 101.96, "beta": 91.98, "gamma": 96.95}, "sites": [["Ba", "1a", 0, 0, 0], ["Sb", "2i", 0.4023, 0.3105, 0.7181], ["F", "2i", 0.1253, 0.4637, 0.8501], ["F", "2i", 0.1724, 0.9657, 0.7027], ["F", "2i", 0.2405, 0.4017, 0.547], ["F", "2i", 0.3116, 0.8524, 0.3812], ["F", "2i", 0.3781, 0.336, 0.2176], ["F", "2i", 0.4593, 0.7797, 0.092]], "relaxed_in": "r²SCAN+rVV10", "before_relaxation": {"source": "a calculated one from the Materials Project", "space_group": "P1", "cell": {"a": 5.202, "b": 5.642, "c": 9.333, "alpha": 74.23, "beta": 74.2, "gamma": 63.49}, "sites": [["Ba", "1a", 0, 0, 0], ["Sb", "1a", 0.5822, 0.5038, 0.33], ["Sb", "1a", 0.8531, 0.6887, 0.7444], ["F", "1a", 0.0089, 0.5306, 0.9329], ["F", "1a", 0.0748, 0.8944, 0.712], ["F", "1a", 0.1535, 0.3875, 0.6698], ["F", "1a", 0.257, 0.7781, 0.416], ["F", "1a", 0.3871, 0.2793, 0.3623], ["F", "1a", 0.4407, 0.6581, 0.1384], ["F", "1a", 0.5573, 0.96, 0.8605], ["F", "1a", 0.6228, 0.4814, 0.8346], ["F", "1a", 0.6752, 0.8522, 0.576], ["F", "1a", 0.7467, 0.3587, 0.505], ["F", "1a", 0.7889, 0.7351, 0.253], ["F", "1a", 0.9108, 0.2476, 0.2208]]}}, "notes_on_the_results": {"notes": ["DFT reaches this structure both by itself and after a learned potential has taken the relaxation's first steps. No distortion of lower symmetry was looked for, except any that an order of spins or orbitals brings, so the crystal may be unstable against one.", "The crystal's relaxation began in space group P1 with 15 atoms in the primitive cell, and ended within 0.03 Å of the higher symmetry of space group P-1.", "Through its 12 F, Ba shares faces with 2 Sb, edges with 4 Ba, and corners with 6 Sb. Through its 6 F, Sb shares a face with 1 Ba, and corners with 3 Ba.", "The strongest bonds, judged by their lengths, form layers, and the shortest contact between those is F–F at 2.79 Å.", "Another structure of this formula, one from the Materials Project in space group P1, lies 40 meV per atom above the crystal.", "The relaxed crystal is itself among the listed phases, one from our own calculations.", "No moments survive from a start with parallel spins.", "The band gap is direct, at Γ."]}, "run_times": {"relaxation_and_ground_state": ["The learned potential PET-MAD, first guess at the structure, which DFT may not use (15 atoms): 16 s on 4 vCPUs (AMD EPYC).", "r²SCAN+rVV10 single point, 2 runs (15 atoms, spin-polarised): 10 s (48 k-points) and 13 s (40 k-points) on 16 vCPUs (AMD EPYC).", "r²SCAN+rVV10 single point (15 atoms, 32 k-points): 12 s on 4 vCPUs (AMD EPYC).", "r²SCAN+rVV10 relaxation, 6 runs (15 atoms): from 6 s (32 k-points, 2 steps) to 28 s (40 k-points, 17 steps) on 16 vCPUs (AMD EPYC), summing to 1.7 min.", "r²SCAN+rVV10 single point with band energies, 2 runs (15 atoms, 48 k-points): 8 s (bands at 37 k-points) and 19 s (bands at 184 k-points) on 16 vCPUs (AMD EPYC).", "r²SCAN+rVV10+SOC single point with band energies (15 atoms, 32 k-points, bands at 13 k-points): 18 s on 16 vCPUs (AMD EPYC).", "Together these used 47 vCPU-minutes."]}}